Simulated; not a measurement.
{"material": "amorphous SiO₂/largely crystalline HfO₂ with an oxide layer of 50% Nb and 50% Tl", "family": "dipole layers between amorphous silica and largely crystalline hafnia", "design": {"dopant": "Nb", "codopant": "Tl", "share": 50}, "added_cations_1e14_per_cm2": {"Nb": 3.63, "Tl": 3.63}, "method": "Learned potentials made this structure. NEP89 quenched the two films, and PET-MAD relaxed them, and then, with every mass set to 25 u, melted the middle of the stack at 5000 K, held it at 3200 K for 4.5 ps, cooled it to 1400 K in 9 ps and then to 100 K, and relaxed it. r²SCAN at 500 eV (PAW, Γ point, dipole correction) then relaxed it for up to 12 steps, towards 0.12 eV/Å. Atoms tagged 0 stayed where the potentials put them, and those tagged 2 moved as one body. The undoped stacks' and crystalline oxides' values were calculated beforehand in the DFT code, with the same PAW files. A threshold shift is the vacuum step of a blank, which is the same stack with a layer of HfO₂, less this stack's.", "check_against_measurements": "This method missed its check: for six elements, differences between mean shifts were 0.32 V off, where 0.25 was allowed and predicting no change gives 0.44. That supports a large change's direction, and not its size. The other quantities are unchecked. No measured shift was compared for Nb. No measured shift was compared for Tl.", "limits": "There is no silicon channel, gate metal or fixed charge, and the layer was put at the interface by hand. The potentials have no explicit long-range electrostatics. PET-MAD's energies favour large dipoles more than r²SCAN's do, so it probably exaggerates differences between layers. The slab's free faces can set its gap. The melt's height is fixed by an assumed volume for each oxide, which the added thickness mostly repeats.", "note": "This is one small glass. Its step scatters from glass to glass by 0.6 to 1.2 V, depending on the layer, so only the mean of many is a prediction. A state's shares are as the DFT code divides it among the atoms, and another division would give other shares.", "zero_of_the_shifts": "The blank only adds HfO₂ to HfO₂, which should shift nothing, yet its vacuum step lies 0.26 ± 0.05 V from that of the stack with no layer, for an unknown cause. So the zero of these shifts is unsure by about that much, and those from the blank were mostly more negative than the measured ones.", "threshold_shift_of_all_cells_V": {"mean": -0.577, "standard_error": 0.077, "cells": 125, "mean_from_the_stack_with_no_layer": -0.313}, "r2SCAN": {"vacuum_step_hafnia_less_silica_eV": -0.132, "slab_gap_eV": 2.966, "highest_filled_state_shares": {"O": 0.96, "Si": 0.0, "Hf": 0.04, "Tl": 0.0, "Nb": 0.0}, "lowest_empty_state_shares": {"O": 0.28, "Si": 0.0, "Hf": 0.02, "Tl": 0.0, "Nb": 0.69}, "threshold_shift_V": -1.453, "largest_force_left_eV_per_angstrom": 0.119, "dopants": {"Nb": {"effective_coordination_number": 4.76, "oxygen_bond_angstrom": 1.938, "share_of_its_oxygens_on_Si": 0.0, "share_of_its_oxygens_on_Hf": 0.69}, "Tl": {"effective_coordination_number": 3.52, "oxygen_bond_angstrom": 2.673, "share_of_its_oxygens_on_Si": 0.08, "share_of_its_oxygens_on_Hf": 0.58}}, "Si_O_Si_bridges": 47, "oxygens_on_one_Si": 2, "O_O_bonds": 0}, "structure_from_the_learned_potentials": {"cell_angstrom": [10.5, 10.5, 30.0], "elements": "O O Si O O O O Si O O O Si O O O Si O Si Si O O O O O O O Si O Si Si O O O Si O O Si O Si O Si O O O O Si O O Si O Si O O O O Si O O Si O O Si Si O O Si Si O Si Si O O O Hf O Hf O Hf Hf Hf Hf Hf O O O O O Hf O O O O O O O Hf O Hf O Hf O Hf O O Hf O Hf O Hf O O O Hf O O O O Hf O O O O O Hf O Hf Hf O O O Hf O Hf O O O O Hf O Hf O O O O Tl O O O Nb O O O O Tl O O Nb O O Tl Tl Nb O Nb", "tags": "01110110011110011111010011011001010100000110011000001100011110110000110111122212122222121112121122212221112212111122212212121121121111112222212111111111111111111111", "positions_angstrom": [[8.967, 6.445, 8.49], [9.307, 8.423, 19.043], [2.283, 2.872, 11.91], [5.013, 6.828, 10.014], [9.405, 0.626, 8.377], [8.302, 6.243, 12.744], [9.22, 4.938, 10.611], [9.169, 3.607, 6.622], [5.308, 5.463, 5.663], [10.23, 4.073, 18.155], [7.948, 8.953, 12.823], [7.527, 7.528, 12.165], [3.464, 7.76, 11.932], [7.286, 8.563, 8.254], [1.901, 3.538, 7.903], [0.763, 0.394, 12.19], [8.38, 0.155, 10.854], [2.04, 4.369, 9.28], [9.588, 10.374, 9.775], [2.8, 9.486, 9.994], [4.008, 9.13, 7.743], [5.507, 3.129, 13.414], [6.119, 5.39, 8.095], [0.86, 5.498, 9.164], [4.549, 10.24, 11.727], [7.41, 1.116, 13.157], [3.455, 10.267, 8.739], [3.631, 4.712, 9.447], [3.198, 9.312, 11.55], [6.698, 5.622, 6.544], [3.082, 10.198, 5.581], [0.383, 0.35, 10.618], [2.336, 0.606, 7.915], [8.335, 10.471, 12.465], [7.866, 4.524, 6.196], [9.882, 0.148, 13.111], [9.377, 0.523, 6.75], [7.292, 7.122, 6.188], [1.704, 3.716, 6.301], [3.676, 7.601, 5.448], [1.979, 0.696, 6.32], [1.93, 9.802, 12.443], [5.948, 7.446, 12.469], [3.804, 6.419, 7.627], [4.608, 0.813, 9.261], [4.398, 4.342, 13.348], [6.092, 1.944, 11.138], [8.884, 2.026, 6.297], [8.414, 7.812, 9.165], [9.402, 3.874, 8.207], [4.685, 5.792, 8.819], [0.396, 0.261, 6.172], [1.618, 3.628, 10.659], [3.49, 2.034, 11.272], [2.661, 4.949, 5.738], [9.754, 5.168, 9.112], [0.123, 4.007, 5.939], [10.252, 4.554, 13.101], [6.729, 2.496, 12.531], [4.631, 5.264, 12.034], [7.726, 7.539, 10.58], [7.172, 8.71, 6.62], [8.978, 4.811, 12.21], [1.234, 1.862, 12.587], [8.358, 9.813, 6.251], [4.127, 9.036, 6.127], [3.829, 6.07, 6.045], [2.122, 2.226, 5.744], [4.749, 6.809, 11.609], [4.735, 1.133, 10.848], [5.762, 9.239, 5.954], [9.679, 8.793, 9.446], [7.434, 8.297, 20.962], [6.94, 5.135, 18.266], [0.418, 1.882, 15.317], [3.876, 9.4, 23.018], [0.375, 5.519, 24.498], [2.123, 1.564, 24.121], [4.475, 0.127, 18.772], [7.372, 4.156, 23.028], [4.075, 5.28, 19.368], [2.124, 6.816, 24.126], [9.114, 5.567, 22.546], [7.376, 7.964, 24.552], [9.112, 0.316, 22.534], [0.374, 7.962, 24.548], [5.443, 3.753, 19.008], [0.374, 4.153, 23.023], [3.839, 9.288, 20.831], [1.717, 9.097, 18.811], [7.421, 3.459, 20.898], [5.627, 8.286, 22.737], [5.086, 5.517, 17.358], [2.123, 5.566, 22.542], [0.635, 6.578, 19.999], [10.45, 10.305, 19.383], [7.372, 2.711, 24.55], [7.374, 9.402, 23.018], [9.12, 3.04, 22.734], [9.158, 7.184, 20.628], [9.123, 8.286, 22.734], [0.373, 9.401, 23.019], [7.368, 0.269, 24.492], [8.944, 8.994, 15.456], [5.5, 7.967, 20.462], [3.797, 1.555, 20.035], [9.12, 1.566, 24.12], [5.622, 3.04, 22.736], [2.127, 2.775, 20.434], [5.625, 5.568, 22.544], [0.266, 7.374, 17.028], [2.836, 6.608, 18.298], [0.974, 5.579, 18.132], [6.283, 0.944, 19.586], [3.875, 0.266, 24.491], [2.126, 3.037, 22.731], [0.374, 2.71, 24.543], [9.16, 3.345, 19.715], [5.621, 0.317, 22.532], [3.874, 7.961, 24.548], [1.84, 5.143, 16.295], [2.124, 8.287, 22.734], [3.758, 6.76, 20.733], [5.626, 6.815, 24.13], [3.128, 10.476, 17.165], [3.561, 6.1, 16.275], [5.622, 1.562, 24.121], [8.535, 5.556, 19.627], [1.148, 1.296, 19.626], [0.366, 0.269, 24.491], [5.606, 2.577, 20.568], [5.97, 6.206, 19.655], [2.138, 7.944, 20.403], [0.358, 9.048, 20.973], [1.17, 9.715, 15.2], [0.313, 3.668, 20.895], [7.371, 5.52, 24.508], [9.123, 6.817, 24.13], [3.871, 2.709, 24.55], [3.874, 4.153, 23.025], [2.121, 0.314, 22.538], [5.264, 8.837, 18.702], [3.874, 5.519, 24.5], [8.432, 1.24, 16.122], [0.856, 6.503, 13.925], [8.974, 1.283, 19.268], [3.91, 3.91, 20.99], [10.489, 10.19, 17.309], [10.022, 0.34, 15.516], [7.734, 9.78, 17.653], [7.848, 3.621, 12.361], [3.17, 8.004, 15.901], [7.729, 3.223, 18.054], [9.28, 3.833, 15.599], [4.36, 5.247, 14.646], [2.348, 4.132, 18.958], [8.956, 8.145, 17.122], [7.838, 6.664, 17.092], [2.894, 3.734, 13.134], [5.87, 9.417, 15.613], [2.708, 2.55, 16.071], [7.414, 1.102, 17.853], [5.628, 0.972, 17.205], [1.923, 9.11, 16.791]]}, "structure_after_r2SCAN": {"cell_angstrom": [10.5, 10.5, 30.0], "elements": "O O Si O O O O Si O O O Si O O O Si O Si Si O O O O O O O Si O Si Si O O O Si O O Si O Si O Si O O O O Si O O Si O Si O O O O Si O O Si O O Si Si O O Si Si O Si Si O O O Hf O Hf O Hf Hf Hf Hf Hf O O O O O Hf O O O O O O O Hf O Hf O Hf O Hf O O Hf O Hf O Hf O O O Hf O O O O Hf O O O O O Hf O Hf Hf O O O Hf O Hf O O O O Hf O Hf O O O O Tl O O O Nb O O O O Tl O O Nb O O Tl Tl Nb O Nb", "tags": "01110110011110011111010011011001010100000110011000001100011110110000110111122212122222121112121122212221112212111122212212121121121111112222212111111111111111111111", "positions_angstrom": [[8.967, 6.445, 8.49], [9.684, 7.908, 19.211], [2.315, 2.851, 11.913], [5.031, 6.807, 10.022], [9.405, 0.626, 8.377], [8.343, 6.22, 12.746], [9.24, 4.936, 10.61], [9.169, 3.607, 6.622], [5.308, 5.463, 5.663], [10.613, 3.54, 18.313], [7.98, 8.924, 12.875], [7.567, 7.509, 12.187], [3.496, 7.735, 11.933], [7.286, 8.563, 8.254], [1.901, 3.538, 7.903], [0.806, 0.368, 12.168], [8.432, 0.101, 10.869], [2.041, 4.368, 9.284], [9.622, 10.358, 9.77], [2.826, 9.464, 9.991], [4.008, 9.13, 7.743], [5.54, 3.031, 13.362], [6.119, 5.39, 8.095], [0.86, 5.498, 9.164], [4.598, 10.206, 11.704], [7.513, 1.104, 13.148], [3.455, 10.267, 8.739], [3.633, 4.711, 9.435], [3.243, 9.288, 11.547], [6.698, 5.622, 6.544], [3.082, 10.198, 5.581], [0.435, 0.323, 10.587], [2.336, 0.606, 7.915], [8.416, 10.425, 12.488], [7.866, 4.524, 6.196], [9.97, 0.024, 13.08], [9.377, 0.523, 6.75], [7.292, 7.122, 6.188], [1.704, 3.716, 6.301], [3.676, 7.601, 5.448], [1.979, 0.696, 6.32], [1.994, 9.807, 12.444], [5.986, 7.414, 12.471], [3.804, 6.419, 7.627], [4.608, 0.813, 9.261], [4.465, 4.269, 13.341], [6.155, 1.884, 11.11], [8.884, 2.026, 6.297], [8.414, 7.812, 9.165], [9.402, 3.874, 8.207], [4.685, 5.792, 8.819], [0.396, 0.261, 6.172], [1.656, 3.612, 10.657], [3.537, 2.016, 11.293], [2.661, 4.949, 5.738], [9.754, 5.168, 9.112], [0.123, 4.007, 5.939], [10.286, 4.487, 13.081], [6.795, 2.445, 12.501], [4.664, 5.236, 12.052], [7.764, 7.559, 10.598], [7.172, 8.71, 6.62], [9.008, 4.788, 12.216], [1.24, 1.851, 12.556], [8.358, 9.813, 6.251], [4.127, 9.036, 6.127], [3.829, 6.07, 6.045], [2.122, 2.226, 5.744], [4.782, 6.78, 11.624], [4.774, 1.109, 10.85], [5.762, 9.239, 5.954], [9.697, 8.784, 9.395], [7.82, 7.776, 21.13], [7.31, 4.628, 18.429], [0.813, 1.351, 15.377], [4.268, 8.905, 23.195], [0.766, 5.024, 24.675], [2.515, 1.069, 24.298], [4.852, -0.375, 19.012], [7.763, 3.661, 23.205], [4.455, 4.777, 19.558], [2.516, 6.321, 24.303], [9.506, 5.072, 22.723], [7.768, 7.469, 24.73], [9.504, -0.179, 22.712], [0.766, 7.467, 24.726], [5.831, 3.26, 19.19], [0.765, 3.658, 23.2], [4.234, 8.807, 20.977], [2.072, 8.61, 19.001], [7.809, 2.964, 21.059], [6.018, 7.791, 22.914], [5.448, 4.991, 17.49], [2.514, 5.07, 22.72], [1.014, 6.08, 20.187], [10.804, 9.807, 19.59], [7.763, 2.216, 24.727], [7.765, 8.907, 23.195], [9.512, 2.545, 22.911], [9.54, 6.669, 20.804], [9.515, 7.791, 22.911], [0.764, 8.906, 23.196], [7.76, -0.226, 24.669], [9.398, 8.507, 15.604], [5.886, 7.456, 20.638], [4.171, 1.079, 20.235], [9.511, 1.071, 24.297], [6.014, 2.545, 22.914], [2.504, 2.281, 20.635], [6.017, 5.073, 22.721], [0.648, 6.889, 17.209], [3.2, 6.111, 18.518], [1.342, 5.06, 18.331], [6.652, 0.455, 19.772], [4.267, -0.229, 24.668], [2.517, 2.542, 22.908], [0.766, 2.214, 24.72], [9.551, 2.837, 19.889], [6.013, -0.178, 22.71], [4.266, 7.466, 24.725], [2.206, 4.642, 16.501], [2.516, 7.792, 22.911], [4.151, 6.266, 20.923], [6.017, 6.32, 24.308], [3.493, 10.061, 17.395], [3.895, 5.646, 16.489], [6.013, 1.067, 24.298], [8.918, 5.048, 19.783], [1.486, 0.801, 19.867], [0.757, -0.226, 24.668], [5.99, 2.089, 20.757], [6.344, 5.718, 19.796], [2.519, 7.44, 20.573], [0.742, 8.542, 21.153], [1.547, 9.241, 15.381], [0.693, 3.193, 21.069], [7.762, 5.024, 24.685], [9.514, 6.322, 24.307], [4.262, 2.214, 24.727], [4.266, 3.658, 23.202], [2.512, -0.181, 22.715], [5.662, 8.332, 18.869], [4.265, 5.024, 24.677], [8.808, 0.81, 16.276], [1.094, 6.196, 14.082], [9.326, 0.782, 19.45], [4.298, 3.426, 21.167], [10.886, 9.771, 17.512], [10.38, -0.148, 15.736], [8.167, 9.296, 17.796], [7.86, 3.612, 12.316], [3.565, 7.57, 16.19], [8.102, 2.72, 18.208], [9.69, 3.328, 15.741], [4.534, 5.095, 14.686], [2.726, 3.625, 19.142], [9.349, 7.643, 17.289], [8.226, 6.164, 17.239], [2.934, 3.717, 13.135], [6.186, 8.703, 16.03], [3.098, 2.064, 16.17], [7.791, 0.624, 18.021], [6.021, 0.446, 17.406], [2.298, 8.695, 16.993]]}, "run_times": ["melt and quench of 2 cells with the learned potential PET-MAD, 64 runs (164 atoms): 2,164 to 11,485 s each on 4 vCPUs (AMD EPYC, Intel Xeon).", "r²SCAN relaxation, 126 runs (164 atoms): 118 to 1,470 s each on 16 vCPUs (AMD EPYC, Intel Xeon).", "HSE06 single point, 4 runs (164 atoms): 446 to 1,003 s each on 16 vCPUs (AMD EPYC, Intel Xeon)."]}